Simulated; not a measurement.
{"formula": "Nb2FePdSn2", "space_group": "I-42d", "property": "elastic stiffness", "method": {"name": "r²SCAN, from the stresses under strains of about 1% with the atoms relaxed, at 0 K", "program": "dft", "known_error": "In our tests of r²SCAN on semiconductors and insulators without moments, the bulk modulus was typically 6% from the measured one (167 crystals), and the shear modulus 4%, mostly too high (57)."}, "notes": ["The constants are the independent ones, in Voigt's notation, with x along a and y in the plane of a and b.", "The first three moduli are a polycrystal's, as Hill's means of Reuss's and Voigt's bounds, and they give the sound speeds and the Debye temperature. The hydrostatic bulk modulus is a single crystal's, in the limit of zero pressure. The minimum conductivity is Cahill's estimate of what vibrations alone would carry in the same solid fully disordered, at high temperature, and isn't the crystal's.", "An elastically stable crystal can still have unstable vibrations.", "The values leave out spin–orbit coupling.", "The remaining notes are on the crystal's structure and ground state.", "r²SCAN puts the magnetic metals Cr, Fe and Co too low in energy beside many of their compounds, so one that has been made can seem unstable, most of all where that element is among its competing phases.", "In an intermetallic compound, boride, carbide or silicide of a transition metal, the gap in r²SCAN can be too wide as well as too narrow."], "structure": {"cell": {"a": 6.101, "c": 12.091}, "sites": [["Nb", "8d", 0.2289, 0.25, 0.125], ["Fe", "4a", 0, 0, 0], ["Pd", "4b", 0, 0, 0.5], ["Sn", "8d", 0.7554, 0.25, 0.125]], "relaxed_in": "r²SCAN", "starting_structure": "a calculated one from the Open Quantum Materials Database"}, "values": {"bulk_modulus_GPa": 160, "shear_modulus_GPa": 68.1, "young_modulus_GPa": 179, "poisson_ratio": 0.31, "elastically_stable": true, "elastic_constants_GPa": {"C11": 256, "C12": 115, "C13": 109, "C33": 265, "C44": 67.7, "C66": 58.6}, "density_g_per_cm3": 8.64, "hydrostatic_bulk_modulus_GPa": 160, "bulk_modulus_bounds_GPa": [160, 160], "shear_modulus_bounds_GPa": [67.8, 68.4], "universal_anisotropy_index": 0.04, "bulk_over_shear_modulus": 2.35, "young_moduli_along_x_y_z_GPa": [188, 188, 201], "linear_compressibilities_along_x_y_z_per_TPa": [2.09, 2.09, 2.06], "longitudinal_sound_speed_km_per_s": 5.39, "transverse_sound_speed_km_per_s": 2.81, "mean_sound_speed_km_per_s": 3.14, "debye_temperature_K": 352, "minimum_lattice_thermal_conductivity_W_per_m_K": 0.87}, "ground_state": {"method": "r²SCAN", "program": "dft", "energy_above_hull_meV_per_atom": 48, "magnetic_order": "none"}, "run_times": {"this_property": ["r²SCAN relaxation in a fixed cell for the elastic constants, 5 runs (12 atoms, 245 k-points): from 11 s (1 step) to 43 s (4 steps) on 16 vCPUs (AMD EPYC), summing to 2.5 min."]}}